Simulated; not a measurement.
{"formula": "Cs2Cd3Te4", "space_group": "Ibam", "property": "relaxed structure and ground state", "method": {"name": "rev-vdW-DF2", "program": "VASP 6.6.1", "in_general": "The crystal is relaxed with density functional theory in VASP, a plane-wave PAW code, using rev-vdW-DF2, a nonlocal van der Waals functional, with spin. DFT starts from a learned potential's guess (PET-MAD or PET-OMat) where that lies near the starting structure, and from the starting structure too where the guess goes far. A few collinear magnetic orders are tried wherever a moment survives, and the relaxation keeps the starting symmetry unless such an order lowers it. All this is at 0 K, for perfectly ordered crystals, without zero-point energy, spin–orbit coupling or a Hubbard U. VASP gives the energies, forces and stresses, and our own optimiser moves the atoms and the cell, with the stress corrected for the finite cutoff.", "caveats": ["Spin–orbit coupling, which is left out, may narrow this gap. In our tests on 257 tellurides, pooled over methods from PBE and r²SCAN to hybrids and G₀W₀, it took 0.2 eV off the gap in the median, and up to 0.6."]}, "values": {"volume_Å3_per_atom": 38.17, "density_g_per_cm3": 5.38, "formation_energy_eV_per_atom": -0.712, "band_gap_eV": 1.5, "least_direct_gap_eV": 1.5, "magnetic_order": "none"}, "structure": {"cell": {"a": 6.744, "b": 13.199, "c": 15.436}, "sites": [["Cs", "8j", 0.2308, 0.3774, 0], ["Cd", "4a", 0, 0, 0.25], ["Cd", "8g", 0, 0.2725, 0.25], ["Te", "16k", 0.2261, 0.8698, 0.3609]], "relaxed_in": "rev-vdW-DF2", "starting_structure": "a measured one from the Crystallography Open Database", "before_relaxation": {"space_group": "Ibam", "cell": {"a": 6.667, "b": 13.01, "c": 15.39}, "sites": [["Cs", "8j", 0.2312, 0.378, 0], ["Cd", "4a", 0, 0, 0.25], ["Cd", "8g", 0, 0.2719, 0.25], ["Te", "16k", 0.2264, 0.8697, 0.3593]]}}, "measured": ["Measured at an unlisted temperature: a = 6.667 Å, b = 13.010 Å and c = 15.390 Å (Narducci and Ibers, Journal of Alloys and Compounds 306, 170, 2000; COD 1521662). The relaxed volume is 2.9% larger. In the measured cell, the relaxed fractional coordinates put every atom within 0.03 Å of its measured place."], "notes_on_the_results": {"notes": ["Relaxed Cs₂Cd₃Te₄: space group Ibam, 18 atoms in the primitive cell, 38.17 Å³ per atom, 5.38 g/cm³", "Neighbours: Cs has 8 Te at 3.91 to 4.03 Å [CsTe₈ cube]. Cd1 has 4 Te at 2.86 Å [CdTe₄ tetrahedron, angles 106 to 116°]. Cd2 has 4 Te (2 at 2.83 and 2 at 2.96 Å) and 2 Cd at 3.42 Å [CdTe₄ tetrahedron, angles 101 to 126°]. Te has 3 Cd (1 at 2.83, 1 at 2.86 and 1 at 2.96 Å) and 4 Cs at 3.91 to 4.03 Å.", "Formation energy: −0.712 eV per atom, from bcc Cs (space group Im-3m), hcp Cd (space group P6_3/mmc) and trigonal Te (space group P3_121).", "Magnetism: no moments survive from a start with parallel spins.", "Band gap (rev-vdW-DF2): 1.50 eV, direct, at Γ. Spin–orbit coupling, which is left out, may narrow this gap. In our tests on 257 tellurides, pooled over methods from PBE and r²SCAN to hybrids and G₀W₀, it took 0.2 eV off the gap in the median, and up to 0.6."]}, "run_times": {"this_calculation": ["VASP, rev-vdW-DF2 single point (18 atoms, 16 k-points, spin-polarised, light settings): 2.3 min on 32 vCPUs (AMD EPYC).", "The learned potential PET-OMat, finite-difference Hessian to precondition DFT's relaxation, 2 runs (18 atoms): 8 s each on 4 vCPUs (Intel Xeon).", "VASP, rev-vdW-DF2 relaxation, 2 runs (18 atoms): 4.5 min (45 k-points, 3 steps) and 4.9 min (16 k-points, 4 steps) on 32 vCPUs (AMD EPYC).", "VASP, rev-vdW-DF2 single point with band energies (18 atoms, 24 k-points, bands at 33 k-points): 4.5 min on 32 vCPUs (Intel Xeon).", "Together these used 8.7 vCPU-hours."]}}